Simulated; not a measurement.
{"formula": "RhIr4", "space_group": "I4/m", "property": "electric field gradients and quadrupole couplings", "method": {"name": "r²SCAN", "program": "dft", "known_error": "These runs use's own PAW data, which differ from the ground state's."}, "notes": ["The gradients are for atoms at rest. Vzz is the tensor's principal value of largest size. A coupling is the size of eQVzz/h, for the isotope's tabulated quadrupole moment Q (Stone, IAEA, INDC(NDS)-0833, 2021).", "Spin–orbit coupling is left out, which can move the gradients at and beside Ir. In our tests it moved some heavy elements' by next to nothing, and Bi's in Bi₂Se₃ by over half."], "caution": "Some of these results are doubtful; see the notes after them.", "values": {"sites": {"Rh": {"Vzz_1e21_V_per_m2": null}, "Ir": {"Vzz_1e21_V_per_m2": -0.98, "asymmetry": 0.16, "Vzz_axis": "at right angles to c", "isotope": "191Ir", "quadrupole_coupling_size_MHz": 19.3, "highest_NQR_line_MHz": 9.71}}}, "structure": {"cell": {"a": 6.065, "c": 3.832}, "sites": [["Rh", "2a", 0, 0, 0], ["Ir", "8h", 0.1997, 0.4009, 0]], "relaxed_in": "r²SCAN", "starting_structure": "a calculated one from the Alexandria database"}, "ground_state": {"method": "r²SCAN", "program": "dft", "energy_above_hull_meV_per_atom": 2, "magnetic_order": "none"}, "notes_on_the_results": {"notes": ["In 10²¹ V/m², Vzz comes out as −0.27 (asymmetry 0.00) at Rh. That isn't given as a value, since it changes much with the k-points.", "At Ir, a coarser mesh of k-points changes the gradient by 25%.", "By Löwdin's projections in the DFT code, Ir's d orbitals hold 7.84 electrons, and dxy + dx²−y² − (dxz + dyz)/2 − dz² is +0.01, with z along the axis of Vzz. These counts move charge from anions to cations, so they compare only between sites with like neighbours, and to about 0.03 electron. A positive imbalance makes Vzz more positive, but uneven p orbitals, which aren't counted, often outweigh it.", "The gradient at Ir is less sure than the known error says."]}, "run_times": {"this_property": ["r²SCAN single point with electric field gradients (5 atoms, 5,625 k-points): 56 s on 4 vCPUs (Intel Xeon).", "r²SCAN single point with electric field gradients on a coarser k-mesh as a check (5 atoms, 2,916 k-points): 68 s on 4 vCPUs (Intel Xeon).", "r²SCAN single point (5 atoms, 1,215 k-points): 14 s on 4 vCPUs (AMD EPYC).", "Together these used 9.2 vCPU-minutes."]}}